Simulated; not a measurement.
{"formula": "C12H5N5O2S6", "space_group": "P-1", "property": "relaxed structure and formation energy", "method": {"name": "r²SCAN+rVV10", "program": "dft", "known_error": "On molecular and organic crystals with hydrogen in our tests, none with a Hubbard U, it put 14 formation energies 0.1 eV per atom below their measured enthalpies, and made volumes 5% too small, on average. Its competing phases and elements may have used any of our builds. Put on one zero, their energies agreed within 0.13 meV per atom in nine of ten, but about one magnetic run in fifty ended in another state."}, "notes": ["The hull is built from a list of measured and predicted phases of these elements, in the same method. Most of those were relaxed by a learned potential and then loosely by DFT, which in a few left the potential's cell as it was.", "The cohesive energy is relative to free atoms, and not to free molecules.", "An organic compound can lie far above the hull and still keep, since its bonds change only over high barriers.", "The groups are judged by their atoms' distances, and leave out bonds to metals.", "A label such as C1 counts that element's sites, in the structure's order.", "The formation energy is relative to graphite, H₂ molecules, O₂ molecules, N₂ molecules and orthorhombic S₈.", "Our list of phases has no other structure of this formula, so none was compared."], "caution": "Some of these results are doubtful; see the notes after them.", "structure": {"cell": {"a": 7.006, "b": 8.814, "c": 13.396, "alpha": 75.82, "beta": 77.5, "gamma": 77.47}, "sites": [["C", "2i", 0.0908, 0.19, 0.2942], ["C", "2i", 0.1379, 0.0844, 0.3795], ["C", "2i", 0.1736, 0.9191, 0.2403], ["C", "2i", 0.205, 0.8002, 0.1861], ["C", "2i", 0.2414, 0.6414, 0.0436], ["C", "2i", 0.2909, 0.5323, 0.1272], ["C", "2i", 0.2733, 0.3418, 0.6853], ["C", "2i", 0.2925, 0.2315, 0.6186], ["C", "2i", 0.3007, 0.2824, 0.7922], ["C", "2i", 0.3363, 0.0646, 0.66], ["C", "2i", 0.3546, 0.1224, 0.8303], ["C", "2i", 0.3697, 1.0134, 0.766], ["H", "2i", 0.0436, 0.3167, 0.289], ["H", "2i", 0.1456, 0.113, 0.4524], ["H", "2i", 0.2395, 0.6153, 0.9689], ["H", "2i", 0.3382, 0.4064, 0.1285], ["H", "2i", 0.3779, 0.0807, 0.9103], ["O", "2i", 0.1871, 0.5268, 0.8367], ["O", "2i", 0.3174, 0.3319, 0.9501], ["N", "2i", 0.2401, 0.493, 0.6343], ["N", "2i", 0.2739, 0.3007, 0.5203], ["N", "2i", 0.2681, 0.3869, 0.8636], ["N", "2i", 0.3556, 0.9467, 0.6107], ["N", "2i", 0.4146, 0.8543, 0.7949], ["S", "2i", 0.098, 0.1185, 0.1837], ["S", "2i", 0.1689, 0.8361, 0.0569], ["S", "2i", 0.1921, 0.8853, 0.3722], ["S", "2i", 0.2381, 0.4903, 0.5143], ["S", "2i", 0.279, 0.6, 0.24], ["S", "2i", 0.4117, 0.7843, 0.6948]], "relaxed_in": "r²SCAN+rVV10", "before_relaxation": {"source": "a measured one from the Crystallography Open Database", "space_group": "P-1", "cell": {"a": 7.543, "b": 9.067, "c": 13.353, "alpha": 75.17, "beta": 76.61, "gamma": 73.74}, "sites": [["C", "2i", 0.0961, 0.1859, 0.2867], ["C", "2i", 0.1461, 0.0867, 0.3716], ["C", "2i", 0.1537, 0.9143, 0.2441], ["C", "2i", 0.1784, 0.7952, 0.195], ["C", "2i", 0.232, 0.6328, 0.054], ["C", "2i", 0.2839, 0.5294, 0.1374], ["C", "2i", 0.2853, 0.3097, 0.7001], ["C", "2i", 0.2896, 0.2164, 0.6278], ["C", "2i", 0.325, 0.2334, 0.8042], ["C", "2i", 0.3334, 0.0483, 0.6598], ["C", "2i", 0.3732, 0.0759, 0.8338], ["C", "2i", 0.3778, 0.9815, 0.762], ["H", "2i", 0.0696, 0.2936, 0.2826], ["H", "2i", 0.157, 0.1218, 0.4291], ["H", "2i", 0.245, 0.6028, 0.9906], ["H", "2i", 0.3337, 0.424, 0.135], ["H", "2i", 0.4032, 0.0291, 0.9002], ["O", "2i", 0.2223, 0.466, 0.8631], ["O", "2i", 0.3708, 0.2636, 0.9622], ["N", "2i", 0.2482, 0.4634, 0.6576], ["N", "2i", 0.2547, 0.2989, 0.5337], ["N", "2i", 0.3052, 0.3286, 0.8823], ["N", "2i", 0.3396, 0.9435, 0.6038], ["N", "2i", 0.4178, 0.8247, 0.7829], ["S", "2i", 0.0807, 0.1113, 0.1823], ["S", "2i", 0.1391, 0.826, 0.066], ["S", "2i", 0.1913, 0.8871, 0.3732], ["S", "2i", 0.2221, 0.4809, 0.5388], ["S", "2i", 0.2562, 0.5969, 0.2525], ["S", "2i", 0.3982, 0.7735, 0.6801]]}}, "values": {"formation_energy_eV_per_atom": 0.158, "energy_above_hull_meV_per_atom": 413, "cohesive_energy_eV_per_atom": 4.92, "band_gap_eV": 0.44, "gap_is_direct": false, "least_direct_gap_eV": 0.47, "density_g_per_cm3": 1.91, "volume_Å3_per_atom": 12.85, "magnetic_order": "none", "covalent_groups_of_non_metals_per_formula_unit": {"C6H4S4": 1, "C6HN5O2S2": 1}, "dimensions_of_bonding": 0, "is_polar": false, "nearest_neighbours_Å": {"C–H": 1.08, "O–N": 1.23, "C–N": 1.33, "C–C": 1.34, "N–S": 1.61, "C–S": 1.72}, "neighbours": {"C1, C2, C5 and C6": "1 H at 1.08 Å, 1 C at 1.34 Å and 1 S at 1.72 to 1.74 Å (C–C–S 117 to 118°)", "C3 and C4": "1 C at 1.37 Å and 2 S at 1.74 to 1.75 Å", "C7, C8, C9, C10 and C12": "1 N at 1.33 to 1.44 Å and 2 C at 1.38 to 1.44 Å", "C11": "1 H at 1.08 Å and 2 C at 1.38 and 1.41 Å (C–C–C 120°)", "H1, H2, H3, H4 and H5": "1 C at 1.08 Å", "O1 and O2": "1 N at 1.23 to 1.24 Å", "N1, N2, N4 and N5": "1 C at 1.33 to 1.35 Å and 1 S at 1.61 to 1.62 Å (C–N–S 106 to 107°)", "N3": "2 O at 1.23 and 1.24 Å (123° apart) and 1 C at 1.44 Å", "S1, S2, S3 and S5": "2 C at 1.72 to 1.75 Å (95 to 96° apart)", "S4 and S6": "2 N at 1.61 to 1.62 Å (101° apart)"}, "lowest_mixture_of_other_formulas": [{"formula": "C", "share_of_atoms": 0.4}, {"formula": "(NH4)2SO4", "space_group": "Pna2_1", "share_of_atoms": 0.25, "formation_energy_eV_per_atom": -0.92, "structure_is_from": "the Materials Project"}, {"formula": "S", "share_of_atoms": 0.163}, {"formula": "N2", "space_group": "P4_2/mnm", "share_of_atoms": 0.125, "formation_energy_eV_per_atom": -0.047, "structure_is_from": "the Materials Project"}, {"formula": "(NH4)2S5", "space_group": "P2_1/c", "share_of_atoms": 0.062, "formation_energy_eV_per_atom": -0.3, "structure_is_from": "the Materials Project"}], "energy_above_that_mixture_meV_per_atom": 413}, "measured": ["Measured at an unlisted temperature: a = 7.543 Å, b = 9.067 Å, c = 13.353 Å, α = 75.17°, β = 76.61° and γ = 73.74° (Berionni et al., Physical chemistry chemical physics : PCCP, 2011; COD 7205531). The relaxed volume is 7.6% smaller. In the measured cell, the relaxed fractional coordinates put the farthest atom 0.64 Å from its measured place."], "notes_on_the_results": {"notes": ["DFT reaches this structure both by itself and after a learned potential has taken the relaxation's first steps. No distortion of lower symmetry was looked for, except any that an order of spins or orbitals brings, so the crystal may be unstable against one.", "With a gap as narrow as this crystal's, r²SCAN+rVV10 can put the wrong valley lowest, as it does in Ge.", "The crystal's relaxation moved far from the starting structure.", "Its volume ends 8% smaller and its cell's a ends 7% shorter than in the measured structure from which it began. The calculation leaves out thermal and zero-point expansion.", "The strongest bonds, judged by their lengths, form separate C₆HO₂N₅S₂ and C₆H₄S₄ groups, and the shortest contact between those is H–O at 2.23 Å. Between atoms other than H it is O–S at 3.06 Å.", "No moments survive from a start with parallel spins.", "The band gap is indirect, from a point near k = (−0.19, 0.18, 0.24) to a point near k = (0.26, 0.5, 0.67). At their nearest, the two edges' k-points lie 0.26 Å⁻¹ apart. The least direct gap lies at a point near k = (−0.17, 0.4, 0.27). Here k is in the reciprocal axes of the conventional cell.", "In r²SCAN+rVV10, a gap as narrow as this crystal's is often half the real one, or less."]}, "run_times": {"relaxation_and_ground_state": ["The learned potential PET-MAD, first guess at the structure, which DFT may not use (60 atoms): 58 s on 4 vCPUs (AMD EPYC).", "r²SCAN+rVV10 single point, 2 runs (60 atoms, spin-polarised): 32 s (12 k-points) and 67 s (18 k-points) on 16 vCPUs (Intel Xeon).", "r²SCAN+rVV10 relaxation, 5 runs (60 atoms): from 43 s (24 k-points, 2 steps) to 5.0 min (48 k-points, 18 steps) on 16 vCPUs (Intel Xeon), summing to 9.7 min.", "r²SCAN+rVV10 single point with band energies, 2 runs (60 atoms, 32 k-points): 60 s (bands at 61 k-points) and 79 s (bands at 116 k-points) on 16 vCPUs (Intel Xeon).", "Together these used 3.7 vCPU-hours."]}}